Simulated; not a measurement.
{"property": "how strain changes a hop's barrier", "host": "SiGe ordered as zinc blende", "formula": "SiGe", "defect": "an interstitial K", "symbol": "K_i", "method": "Plane-wave PAW DFT, in a supercell of 256 sites with one k-point away from Γ, Gaussian smearing of 0.01 eV and no symmetry, at 0 K and without vibrations, dispersion or spin–orbit coupling. The starts are the lowest form and the highest saddle of the lowest path for long-range travel that a search with elastic bands had found in r²SCAN, without strain and with an older build. r²SCAN relaxed the atoms to 0.005 eV/Å without strain, and to 0.01 at each strain of the series. The saddle, to twice those forces, came from a minimum-mode search that tested its curvature and order once but not its ends, and was mostly followed by relaxations across that mode and our own Newton steps along it. HSE06 and PBEsol each moved the atoms again, without strain. Each method has its own lattice and elastic constants, and its cutoff's middle is 450 eV in r²SCAN, 390 eV in HSE06 and 390 eV in PBEsol. Each relaxed cell was searched for lower electronic states. A strained one starts from the unstrained structure and magnetic order, so another form may come lower under strain. Dipoles come from the stress less the perfect supercell's, averaged over the defect's own symmetry. Charged formation energies have Kumagai and Oba's correction, with r²SCAN's static permittivity and its slope in the strain. Their dipoles take the band edge's own slope, in place of the program's estimated offset. A barrier is a plain difference of energies.", "known_error": "This kind missed its check against measurements. The main methods missed five measured migration volumes, all small, by 93% of their mean size on average. Only one was in a host with a gap, germanium, where r²SCAN has the right sign but over twice the size. No saddle's anisotropy was checked. A migration volume can depend on the supercell's size, mostly in oxides and Ge. In r²SCAN a larger supercell changed 13 of 77 migration volumes by over 10% and 0.5 Å³, with a median of 19% among those. Ten of them were among the 32 in oxides, and two among the five in Ge.", "definitions": "Strain and stress are positive in tension. The conventional cell's a lies along x and its b in the plane of x and y, and tensors are listed as xx, yy, zz, yz, xz and xy. The elastic dipole is minus the formation energy's slope in the strain, with the atoms' chemical potentials fixed. The relaxation volume is that energy's slope in the pressure, where 1 Å³ is 6.24 meV/GPa. It's the crystal's change of volume at a fixed number of sites. An atom's listed neighbours are only its nearest, and may leave out bonds that are over about a tenth longer. A charged defect's values depend on where its electrons go, and have the Fermi level tied to the valence band's top unless they name the conduction band. Where a strain splits either edge, dipoles and slopes take its mean. The barrier is the saddle's energy over the lowest form's, which needn't lie beside it, and leaves out the defect's formation. The migration dipole is the saddle's less the mean over the lowest form's orientations, and a positive migration volume means that pressure raises the barrier. Under biaxial strain the crystal is a film on the named plane with a free face, and under uniaxial stress a bar along the named direction with free sides, both by linear elasticity. Slopes are for the printed orientation under each equivalent plane or direction. The series takes at each sign the one that lowers the energy most, as if the defect could turn, and does so for the form and the saddle separately, so it gives the easiest copy of this hop, which needn't be enough for long-range travel. The barrier's slopes hold only while a strain splits the lowest form's orientations by less than kT.", "notes": ["Another form lay within 0.15 eV of the lowest, and could fall below it under strain.", "This charge needn't be the stable one at a given Fermi level."], "host_crystal": {"space_group": "F-43m", "a_b_c_Å": {"r²SCAN": [5.547, 5.547, 5.547], "HSE06": [5.551, 5.551, 5.551], "PBEsol": [5.54, 5.54, 5.54]}, "volume_per_atom_Å3": {"r²SCAN": 21.33, "HSE06": 21.38, "PBEsol": 21.25}, "bulk_modulus_GPa": {"r²SCAN": 84, "HSE06": 85, "PBEsol": 81}, "elastic_constants_in_r²SCAN_GPa": {"C11": 149, "C12": 52, "C44": 77}, "band_gap_eV": {"r²SCAN": 0.77, "HSE06": 1.1, "PBEsol": 0.46}, "gap_under_pressure_meV_per_GPa": {"r²SCAN": -17.5, "HSE06": -17.6, "PBEsol": -19.4}}, "lowest_form": {"charge": 1, "net_spin_μB": 0, "structure_in_r²SCAN": {"point_group_within_0.04_Å": "-43m", "in_words": "One K lies between the sites, with 4 Si at 2.63 Å and 6 Ge at 2.89 Å.", "nearest_atoms_Å": ["K 0.00 0.00 0.00", "Si 1.52 -1.52 -1.52", "Si -1.52 1.52 -1.52", "Si -1.52 -1.52 1.52", "Si 1.52 1.52 1.52", "Ge 0.00 -2.89 0.00", "Ge 2.89 0.00 0.00", "Ge -2.89 0.00 0.00", "Ge 0.00 2.89 0.00", "Ge 0.00 0.00 2.89", "Ge 0.00 0.00 -2.89"]}, "Bader_charges_and_volumes_in_r²SCAN": "K +0.55 e and 13.6 Å³; the perfect host's Ge -0.35 e and 23.4 Å³; the perfect host's Si +0.35 e and 19.2 Å³", "elastic_dipole_eV": {"r²SCAN": [15.7, 15.7, 15.7, 0.0, 0.0, 0.0], "HSE06": [15.2, 15.2, 15.2, 0.0, 0.0, 0.0], "PBEsol": [14.3, 14.3, 14.3, 0.0, 0.0, 0.0]}, "relaxation_volume_Å3": {"r²SCAN": 29.8, "HSE06": 28.6, "PBEsol": 28.3}, "relaxation_volume_with_the_Fermi_level_at_the_conduction_band_Å3": {"r²SCAN": 27.0, "HSE06": 25.8, "PBEsol": 25.2}}, "saddle": {"charge": 1, "net_spin_μB": 0, "structure_in_r²SCAN": {"point_group_within_0.04_Å": "3m", "in_words": "One K lies between the sites, with 3 Si at 2.62 Å, 3 Ge at 2.62 Å and 1 Ge at 3.49 Å. The host's other largest moves are Ge by 0.33 Å, Ge by 0.33 Å, Ge by 0.33 Å and Si by 0.32 Å.", "nearest_atoms_Å": ["K 0.00 0.00 0.00", "Si 0.82 0.82 2.35", "Ge -0.84 -0.84 -2.34", "Ge 2.34 -0.84 0.84", "Si 0.82 -2.35 -0.82", "Ge -0.84 2.34 0.84", "Si -2.35 0.82 -0.82", "Ge 2.02 2.02 -2.02"]}, "Bader_charges_and_volumes_in_r²SCAN": "K +0.56 e and 14.2 Å³", "elastic_dipole_eV": {"r²SCAN": [17.5, 17.5, 17.5, 6.7, 6.7, -6.7], "HSE06": [17.1, 17.1, 17.1, 6.5, 6.5, -6.5], "PBEsol": [15.9, 15.9, 15.9, 6.1, 6.1, -6.1]}, "relaxation_volume_Å3": {"r²SCAN": 33.3, "HSE06": 32.1, "PBEsol": 31.5}, "relaxation_volume_with_the_Fermi_level_at_the_conduction_band_Å3": {"r²SCAN": 30.5, "HSE06": 29.3, "PBEsol": 28.4}}, "hop": {"largest_moves_between_its_ends": "K by (-1.4, -1.4, 1.4) Å", "barrier_eV": {"r²SCAN": 1.47, "HSE06": 1.52, "PBEsol": 1.38}, "migration_dipole_eV": {"r²SCAN": [1.8, 1.8, 1.8, 6.7, 6.7, -6.7], "HSE06": [1.8, 1.8, 1.8, 6.5, 6.5, -6.5], "PBEsol": [1.6, 1.6, 1.6, 6.1, 6.1, -6.1]}, "migration_volume_Å3": {"r²SCAN": 3.5, "HSE06": 3.5, "PBEsol": 3.2}, "slopes_of_the_barrier": {"meV_per_%_of_biaxial_strain": {"(0 0 1), (0 1 0), (1 0 0)": {"r²SCAN": -24, "HSE06": -24, "PBEsol": -20}}, "meV_per_%_of_strain_under_uniaxial_stress": {"[1 1 0], [1 0 -1], [0 1 -1]": {"r²SCAN": 58, "HSE06": 56, "PBEsol": 54}, "[1 -1 0], [0 1 1], [1 0 1]": {"r²SCAN": -81, "HSE06": -79, "PBEsol": -73}}}, "classical_rates_with_an_assumed_prefactor_of_1e13_per_s": {"at_400_°C": {"log10_of_hops_per_s": {"r²SCAN": 2.0, "HSE06": 1.6, "PBEsol": 2.7}, "factor_at_1_GPa_of_pressure": {"r²SCAN": 0.69, "HSE06": 0.69, "PBEsol": 0.71}, "range_of_the_methods_in_decades": 1.1}, "at_1000_°C": {"log10_of_hops_per_s": {"r²SCAN": 7.2, "HSE06": 7.0, "PBEsol": 7.5}, "factor_at_1_GPa_of_pressure": {"r²SCAN": 0.82, "HSE06": 0.82, "PBEsol": 0.83}, "range_of_the_methods_in_decades": 0.6}}}, "agreement_of_the_methods": "Each of the defect's volumes and slopes has 3 methods. Of the 8 that aren't close to zero, they agree on every sign, and their range is a median 7% of the largest size.", "series_in_r²SCAN": {"hydrostatic_pressure": {"volume_change_%": [-1.5, 0.0, 1.5], "pressure_GPa": [1.31, 0.0, -1.22], "lowest_form": {"mean_distance_from_K_to_its_4_nearest_Si_Å": [2.618, 2.631, 2.643]}, "saddle": {"mean_distance_from_K_to_its_3_nearest_Si_Å": [2.604, 2.617, 2.63]}, "barrier_eV": [1.493, 1.467, 1.439]}, "biaxial_strain_on_(0 0 1)_unless_another_is_named": {"strain_%": [-2.0, -1.0, 0.0, 1.0, 2.0], "stress_GPa": [-3.53, -1.7, 0.0, 1.59, 3.07], "volume_change_per_unit_strain": 1.3, "lowest_form": {"mean_distance_from_K_to_its_4_nearest_Si_Å": [2.61, 2.62, 2.631, 2.642, 2.653]}, "saddle": {"mean_distance_from_K_to_its_3_nearest_Si_Å": [2.595, 2.606, 2.617, 2.628, 2.641]}, "barrier_eV": [1.503, 1.488, 1.467, 1.441, 1.41]}, "uniaxial_stress_along_[1 1 0]_unless_another_is_named": {"strain_%": [-1.0, 0.0, 1.0], "stress_GPa": [-1.63, 0.0, 1.55], "volume_change_per_unit_strain": 0.63, "lowest_form": {"mean_distance_from_K_to_its_4_nearest_Si_Å": [2.626, 2.631, 2.636]}, "saddle": {"direction": ["[1 1 0]", null, "[1 -1 0]"], "mean_distance_from_K_to_its_3_nearest_Si_Å": [2.614, 2.617, 2.625]}, "barrier_eV": [1.407, 1.467, 1.386]}}, "run_times": ["r²SCAN relaxation and search for lower states of the perfect supercell, in the DFT code (256 atoms): 131 s on 32 vCPUs (AMD EPYC).", "r²SCAN relaxation and search for lower states, in the DFT code (257 atoms): 221 s on 32 vCPUs (AMD EPYC).", "r²SCAN relaxations and searches for lower states under strain of the perfect supercell, in the DFT code, 4 runs (256 atoms): 213 to 426 s each on 32 vCPUs (AMD EPYC).", "r²SCAN relaxations and searches for lower states under strain, in the DFT code (257 atoms): 1,597 s on 32 vCPUs (AMD EPYC).", "r²SCAN saddle search and search for lower states, in the DFT code (257 atoms): 863 s on 32 vCPUs (AMD EPYC).", "r²SCAN saddle searches and searches for lower states under strain, in the DFT code (257 atoms): 1,831 s on 32 vCPUs (AMD EPYC).", "HSE06 relaxation and search for lower states of the perfect supercell, in the DFT code (256 atoms): 55 s on one H200.", "HSE06 relaxation and search for lower states, in the DFT code (257 atoms): 67 s on one H200.", "HSE06 saddle search and search for lower states, in the DFT code (257 atoms): 56 s on one H200.", "PBEsol relaxation and search for lower states of the perfect supercell, in the DFT code (256 atoms): 169 s on 16 vCPUs (AMD EPYC).", "PBEsol relaxation and search for lower states, in the DFT code (257 atoms): 272 s on 16 vCPUs (AMD EPYC).", "PBEsol saddle search and search for lower states, in the DFT code (257 atoms): 239 s on 16 vCPUs (AMD EPYC)."]}